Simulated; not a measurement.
{"title": "Selective deposition: RuO₄ [ruthenium tetroxide] on a layer of the inhibitor Si(nPr)(OMe)₃ [trimethoxy(propyl)silane] on bare Ru(0001)", "layer": {"each_molecule_binds_by": "Si(nPr)(OMe)₃ → SiC₆H₁₅O₃* + ½ H₂", "molecules_in_the_full_cell": 3, "molecules_per_nm2": 1.9, "note": "The layer is taken as given here, whether or not it would form and last at a process's temperature."}, "notation": "A star marks what is bound to the surface, and an inhibitor's group is written as its formula in square brackets.", "series": [{"series": "Selective deposition: RuO₄ [ruthenium tetroxide] on a layer of Si(nPr)(OMe)₃ [trimethoxy(propyl)silane] on each surface", "what_changes": "the surface"}, {"series": "Selective deposition: each precursor on a layer of Si(nPr)(OMe)₃ [trimethoxy(propyl)silane] on bare Ru(0001)", "what_changes": "the precursor"}, {"series": "Selective deposition: RuO₄ [ruthenium tetroxide] on a layer of each inhibitor on bare Ru(0001)", "what_changes": "the inhibitor"}], "method": {"slab": "The slab was cut from the bulk crystal, with 4 atomic layers. The lowest 2 are held at the bulk's places. Its pattern was then repeated in a wider cell. Learned potentials proposed the layer's packing. For this record DFT relaxed all but the 50 held atoms of the slab's 175 (Ru₁₀₀Si₃C₁₈H₄₅O₉), in a periodic cell of 13.49 by 13.49 Å at 120° (1.57 nm²) that is 25 Å high. Those atoms and that height are the full layer's.", "dft": "Plane-wave PAW DFT, with a cutoff of 540 eV (around which the plane waves fade out), a 2×2 mesh of k-points shifted from Γ by 0.5 and 0.5 of a step, Gaussian smearing of 0.2 eV and a dipole correction. Each gas is one molecule in a box, at the same cutoff. Structures were converged on r²SCAN+rVV10's own forces, to 0.05 eV/Å, or at worst 0.1, unless a doubt says otherwise, by our optimiser, in which a learned potential only chooses the next point. Each energy is then a single point with a search for lower electronic states, magnetic ones included. The values in optB88-vdW and rev-vdW-DF2 are such single points on r²SCAN+rVV10's structures, and not those methods' own minima or saddles.", "search": "The structures were proposed by the potential PET-MAD (PET-MAD-S 1.6, learned from r²SCAN without spin), with D3(BJ) added. For binding, the whole precursor was dropped on the layer from up to 32 starts, and the lowest were briefly annealed with the layer. A reaction's own start counts as bound too, unless the potential's way in to it has a hump that would hinder it. A lower start behind such a hump is noted, or listed as a reaction if it binds by over 1.8 eV. Each search's energies count from the lowest, in DFT, of a few forms of the layer alone, among them any lower one that it had itself made. These reactions were searched, unless a note says otherwise: the sort that is fastest on the clean face and up to two others, at the roomiest places that the layer leaves, and the likeliest of a few sorts of attack on the inhibitor. For each, the precursor was lowered into the layer from up to 32 starts, held with its bonds half made, and annealed. The lowest structures were climbed to saddles, or scanned along those bonds. Where the top was low, the precursor was also drawn back out by stages, to look for a higher point on its way in. DFT then converged the best path's top and its products, but didn't follow the path between them. A saddle has a negative curvature in DFT along the reacting bonds, and may have soft unstable motions besides. Where none was reached, the top is a structure that springs held, without the springs' energy, which can lie above or below the true saddle. Where the way in has a top too, the values are for the one whose free energy at 500 K is estimated to be higher, and each rate takes whichever is higher by its own method and temperature. A second learned potential also annealed some of the best structures, and its structure is used where DFT found that clearly lower. A lower pose or path, or another reaction altogether, may exist.", "warnings": "The optimiser's points go through the program's interface for dynamics, which can warn of a trajectory's energy whenever the search jumps to an unrelated structure. A real change of electronic state at a given structure shows against its single point, and is then listed as a doubt.", "states": "All of these are r²SCAN+rVV10's, unless a key names another method. An atom's number is its place in the cell, and a bonded neighbour is any atom within about 1.3 times the sum of the covalent radii, which at a saddle can be a mere contact. Energies count from the surface before the step, with any arriving gas far away. Atoms' moments are Hirshfeld's. The dipole is the whole cell's, and is positive where its positive end is on top. The room above a site is the mean distance to the inhibitors' nearest heavy atom from points 1.5, 3 and 4.5 Å above it, each counted up to 6 Å. Positions are those of the precursor and the atoms that hold it, with the vacuum along +z.", "rates": "Rates are by transition-state theory, from each named method's energies on r²SCAN+rVV10's structures, with a value for each temperature. The spread is the range of the methods' logarithms. rev-vdW-DF2 and optB88-vdW are close kin, so their agreement shows little. Gases are ideal, with their translation, rigid rotation, symmetry number and spin. Vibrations from the clean face are r²SCAN+rVV10's harmonic ones for the same sort of state without the inhibitor, so they leave out any entropy that crowding takes. Estimated vibrations come from a rule of ours, which turns a gas's rigid motions into soft vibrations and is fitted to calculated ones, so their prefactors are only typical ones. On 919 calculated states, most of them outside that fit, it misses the free energy's thermal part by 12% on average (about 13-fold in a rate at 280 °C), and by far more with bulky ligands, so it's shifted to match a like calculated state where there is one. Every site is taken to cover 0.2 nm², to match the calculated one, to ignore its neighbours and to trap each molecule that strikes it while it's empty. Desorption follows from that by detailed balance. “At once” marks a constant over kT/h, about 10¹³ s⁻¹, where this theory fails and no spread is given. A reaction's rate is how fast an unreacted site is converted for good, if that were its only reaction. A product can fall back until its by-product leaves, or until a further step uses it up, which is assumed to take a second. Only the time that a site spends unreacted is counted, so a rate can exceed that step's. A reaction with no barrier, whose product lies below the bound molecule, is taken straight from the gas, with no wait as that molecule, so its rate is an upper limit. The rate includes the wait for a molecule, so it can't exceed the collisions, and methods that all reach that limit may still differ on the barrier. Tunnelling, other conformers and a weakly bound molecule's free gliding are left out, so the spread isn't the whole error. These are single steps on an ideal face, and not rates of growth."}, "known_errors": ["This method's transition states missed our check against measurements: r²SCAN+rVV10 put 18 of 19, mostly of small molecules on silicon and metals, lower against the gas than experiments do, and was off by 0.38 eV on average (76% of their mean size, or 3.7 decades in a rate at 250 °C), and rev-vdW-DF2 by 0.30 eV (59%). A second check judged r²SCAN+rVV10's mean errors by pass marks that we fixed beforehand. Its measurements are mostly of small molecules, and its desorptions mostly of weakly bound ones, near 200 K. The 55 free-energy barriers to desorption from metals were 22% off, mostly too high, which passes, but is no better than guessing one value for all (rev-vdW-DF2 was 30% off, mostly too low, and misses). Without Au and Ag r²SCAN+rVV10's error is 32%, which would miss. The 31 on bare oxides and graphite were 18% off, which passes (rev-vdW-DF2 was 29% off, and misses). The 20 prefactors of desorption were 1.5 decades off, mostly too high, which only just passes, but is no better than guessing one value for all. The 16 free-energy barriers to a first reaction on metals were 26% off, mostly too low, which misses (rev-vdW-DF2 was 26% off, mostly too low, and misses). The 14 free-energy barriers to a layer's decomposition on metals were 51% off, mostly too high, which misses, and is no better than guessing one value for all (rev-vdW-DF2 was 50% off, and misses). The worst was four times too high, in a perfect layer that left its fragments no free site, and 3 more layers gave no value. The 10 chances that a precursor reacts at a collision were 4.2 decades off, too high in 8, which misses, and is no better than guessing one value for all (rev-vdW-DF2 was 4.0 decades off, too high in 8, and misses). About half of those references are our estimates from the dose that saturates a face, whereas the calculation is for its best site. The 12 chances that H₂ or CH₄ reacts at a collision with a metal were 1.6 decades off, too high in 12, which passes (rev-vdW-DF2 was 1.0 decades off, too high in 10, and passes). The 43 full layers' densities were 27% off, which misses. On metals the outcome was right for 42 of 43 molecules that react on heating, and 18 of 27 that leave whole, which misses. Another 5 of its slowest cases hadn't ended. No rate was checked for a precursor of Mo, Ru or Hf, on a native oxide, or for any precursor on a layer.", "The layer is one packing in a small periodic cell, on an ideal slab, and a missing molecule repeats in every cell. A real layer has a range of gaps, and boundaries and dirt, and can spread aside to make room. A co-reactant can also change it, as by hydrolysing a silane's remaining ligands. So these numbers don't say whether a real film grows. No barrier in a layer has been checked against a measurement.", "Forty cases on layers were searched again, from another seed and with twice the effort. In r²SCAN+rVV10, 76 bound states moved by 0.06 eV on average (5% of the binding), and three were lower by 0.2 to 0.9 eV. 126 reactions' tops moved by 0.15 eV (13% of their mean distance from the gas's level): 12 were lower by 0.2 to 1.3 eV, and 14 higher by 0.2 to 1.0. So the fastest rate at 250 °C moved over a hundredfold on 17 of 75 faces. Both searches share their potentials and their rules for sites, and can miss the same path.", "Outside the rates, energies are electronic ones, extrapolated to no smearing, with no zero-point, thermal or entropy terms and no spin–orbit coupling. They hold for this slab and coverage, and the slab's size wasn't varied for this case.", "These are calculated steps on ideal slabs, and no forecast of whether or where a film grows, even where the methods agree. A rule that we built on such steps called 22 of 50 published cases of selective deposition rightly (44%), where always saying “no selectivity” gets 25."], "on_the_full_layer": {"the_layer_alone": {"room_above_the_roomiest_site_Å": 2.7, "work_function_eV": 2.79, "dipole_e_Å": 2.05}, "binding": {"value": {"quantity": "adsorption energy of the whole precursor, which is negative where it binds", "eV": {"r²SCAN+rVV10": -4.01, "optB88-vdW": -3.25, "rev-vdW-DF2": -3.07}, "agreement": "The slab's 3 methods with dispersion agree on the sign, and span 0.94 eV, or 23% of r²SCAN+rVV10's value."}, "held_by": "bonding of its O to the face's Ru", "shortest_distances_Å": {"its O to the face's Ru": 2.03}, "height_of_its_Ru_above_the_undisturbed_layer's_highest_heavy_atom_Å": -2.5, "bader_charge_of_the_bound_molecule_e": -2.15, "notes": ["optB88-vdW's values are less sure, since the program warned of the bound precursor (changed spin).", "In optB88-vdW the atoms' moments differ much from r²SCAN+rVV10's in the bound precursor.", "In rev-vdW-DF2 the atoms' moments differ much from r²SCAN+rVV10's in the bound precursor."]}, "reactions": [{"sort": "scission of its Ru–O bond", "equation": "RuO₄ → RuO₃* + O*"}], "not_searched": ["No further reaction was searched, since in the learned potential the precursor reacts freely with the face itself."], "note_on_the_rates": "The bound precursor hardly leaves at these temperatures, so its metal is taken up however slowly it then reacts.", "rates": {"celsius": [150, 250, 350], "gas_pressure_Pa": 10, "log10_collisions_with_a_site_per_second": [4.3, 4.3, 4.2], "the_whole_molecule": {"vibrations": "estimated", "entropy_of_adsorption_J_per_mol_K_at_250_C_and_1_bar": -185, "desorption": {"log10_prefactor_per_second_at_250_C": 17.7, "arrhenius_activation_energy_eV_at_250_C": {"r²SCAN+rVV10": 3.99, "rev-vdW-DF2": 3.05, "optB88-vdW": 3.23}, "log10_rate_constant_per_second": {"r²SCAN+rVV10": [-29.8, -20.7, -14.6], "rev-vdW-DF2": [-18.6, -11.7, -7.0], "optB88-vdW": [-20.8, -13.4, -8.4], "spread": [11.2, 9.0, 7.6]}}, "log10_share_of_sites_taken_if_it_did_not_react": {"r²SCAN+rVV10": [0.0, 0.0, 0.0], "rev-vdW-DF2": [0.0, 0.0, 0.0], "optB88-vdW": [0.0, 0.0, 0.0], "spread": [0.0, 0.0, 0.0]}}, "reactions": [{"equation": "RuO₄ → RuO₃* + O*"}]}}, "on_the_layer_with_one_molecule_missing": {"the_layer_alone": {"room_above_the_roomiest_site_Å": 4.0, "work_function_eV": 3.21, "dipole_e_Å": 1.7}, "binding": {"value": {"quantity": "adsorption energy of the whole precursor, which is negative where it binds", "eV": {"r²SCAN+rVV10": -4.78, "optB88-vdW": -4.35, "rev-vdW-DF2": -4.2}, "agreement": "The slab's 3 methods with dispersion agree on the sign, and span 0.58 eV, or 12% of r²SCAN+rVV10's value."}, "held_by": "bonding of its O to the face's Ru", "shortest_distances_Å": {"its O to the face's Ru": 1.95}, "height_of_its_Ru_above_the_undisturbed_layer's_highest_heavy_atom_Å": -2.5, "bader_charge_of_the_bound_molecule_e": -1.53, "notes": ["In optB88-vdW the atoms' moments differ much from r²SCAN+rVV10's in the bound precursor.", "In rev-vdW-DF2 the atoms' moments differ much from r²SCAN+rVV10's in the bound precursor."]}, "reactions": [{"sort": "scission of its Ru–O bond", "equation": "RuO₄ → RuO₃* + O*", "outcome": "DFT converged a saddle. On the way in between the inhibitors, the potential found no hump that lay above both its own top of the reaction and a level 1.1 eV under the gas. That top lies below the bound precursor, so no barrier from there was found.", "doubts": ["Some of these results are doubtful; see the notes after them."], "values": [{"quantity": "energy of the saddle, from the layer and the gas apart", "eV": {"r²SCAN+rVV10": -5.77, "optB88-vdW": -5.07, "rev-vdW-DF2": -4.99}, "agreement": "The slab's 3 methods with dispersion agree on the sign, and span 0.78 eV, or 14% of r²SCAN+rVV10's value."}, {"quantity": "that top less the same reaction's on the clean face, each from its own reactants apart, in its own cell and at its own best site, which needn't be the same one", "eV": {"r²SCAN+rVV10": -0.5, "optB88-vdW": -0.51, "rev-vdW-DF2": -0.45}, "agreement": "The slab's 3 methods with dispersion agree on the sign, and span 0.06 eV, or 12% of r²SCAN+rVV10's value."}, {"quantity": "reaction energy with all the products on the surface, from the layer and the gas apart", "eV": {"r²SCAN+rVV10": -5.89, "optB88-vdW": -5.13, "rev-vdW-DF2": -5.05}, "agreement": "The slab's 3 methods with dispersion agree on the sign, and span 0.84 eV, or 14% of r²SCAN+rVV10's value."}], "notes": ["In optB88-vdW the atoms' moments differ much from r²SCAN+rVV10's in the products on the surface.", "In rev-vdW-DF2 the atoms' moments differ much from r²SCAN+rVV10's in the products on the surface."], "states": [{"state": "the reaction's top", "energy_eV": -5.77, "lengths_Å": {"Ru151–O155": 2.3, "O155–Ru87": 2.05}, "height_of_its_Ru_above_the_undisturbed_layer's_highest_heavy_atom_Å": -3.1, "bonded_neighbours_Å": {"Ru87": "O152 2.04, O155 2.05, 10 Ru at 2.58 to 2.90", "Ru151": "O153 1.69, O154 2.01, O152 2.01, O155 2.30, Ru92 2.39, Ru87 2.90, Ru91 2.90", "O155": "Ru91 2.05, Ru87 2.05, Ru86 2.10, Ru151 2.30"}, "bader_charges_e": {"Ru87": 0.42, "Ru151": 1.34, "O155": -0.98}, "moments_muB": {"cell": 0.23, "Ru87": 0.0, "Ru151": 0.28, "O155": 0.0}, "work_function_eV": 3.55, "dipole_e_Å": 1.39}, {"state": "the products on the surface", "energy_eV": -5.89, "lengths_Å": {"Ru151–O155": 2.86, "O155–Ru87": 2.04}, "height_of_its_Ru_above_the_undisturbed_layer's_highest_heavy_atom_Å": -3.1, "bonded_neighbours_Å": {"Ru87": "O155 2.04, O152 2.06, 10 Ru at 2.57 to 3.11", "Ru151": "O153 1.70, O154 1.95, O152 1.95, Ru92 2.40, Ru91 3.10, Ru87 3.11", "O155": "Ru86 1.95, Ru91 2.04, Ru87 2.04"}, "bader_charges_e": {"Ru87": 0.43, "Ru151": 1.32, "O155": -0.93}, "moments_muB": {"cell": 0.56, "Ru87": -0.03, "Ru151": 0.57, "O155": 0.01}, "work_function_eV": 3.54, "dipole_e_Å": 1.4}], "notes_on_the_results": {"doubts": ["Its saddle wasn't followed down to the reactants and the products."]}}, {"sort": "the reaction of a pose as DFT relaxed it", "equation": "RuO₄ → its products* (Ru–O parted)", "outcome": "A pose that the learned potential had reached from the gas, with springs keeping the precursor whole, reacted as DFT relaxed it. No barrier before that pose was searched for.", "values": [{"quantity": "reaction energy with all the products on the surface, from the layer and the gas apart", "eV": {"r²SCAN+rVV10": -6.51, "optB88-vdW": -5.78, "rev-vdW-DF2": -5.72}, "agreement": "The slab's 3 methods with dispersion agree on the sign, and span 0.79 eV, or 12% of r²SCAN+rVV10's value."}], "states": [{"state": "the products on the surface", "energy_eV": -6.51, "height_of_its_Ru_above_the_undisturbed_layer's_highest_heavy_atom_Å": -3.1, "bonded_neighbours_Å": {"Ru151": "O153 1.68, O154 1.87, O155 2.02, Ru91 2.47, Ru96 2.67, Ru92 2.84"}, "bader_charges_e": {"Ru151": 1.29}, "work_function_eV": 3.51, "dipole_e_Å": 1.42}], "positions_Å": {"the products on the surface": "Ru76 5.39 12.51 12.33; Ru87 6.74 5.48 12.35; Ru91 8.14 7.79 12.35; Ru92 5.32 7.74 12.35; Ru96 6.80 10.09 12.44; Ru97 3.98 10.10 12.33; Ru151 7.06 8.41 14.49; O152 5.33 10.94 13.54; O153 7.66 9.33 15.76; O154 5.30 7.82 14.30; O155 7.72 6.59 13.90"}}], "not_searched": ["No further reaction was searched, since in the learned potential the precursor reacts freely with the face itself."], "note_on_the_rates": "The bound precursor hardly leaves at these temperatures, so its metal is taken up however slowly it then reacts.", "rates": {"celsius": [150, 250, 350], "gas_pressure_Pa": 10, "log10_collisions_with_a_site_per_second": [4.3, 4.3, 4.2], "the_whole_molecule": {"vibrations": "estimated", "entropy_of_adsorption_J_per_mol_K_at_250_C_and_1_bar": -185, "desorption": {"log10_prefactor_per_second_at_250_C": 17.7, "arrhenius_activation_energy_eV_at_250_C": {"r²SCAN+rVV10": 4.76, "rev-vdW-DF2": 4.18, "optB88-vdW": 4.33}, "log10_rate_constant_per_second": {"r²SCAN+rVV10": [-39.0, -28.1, -20.8], "rev-vdW-DF2": [-32.1, -22.6, -16.1], "optB88-vdW": [-33.9, -24.0, -17.3], "spread": [6.9, 5.5, 4.7]}}, "log10_share_of_sites_taken_if_it_did_not_react": {"r²SCAN+rVV10": [0.0, 0.0, 0.0], "rev-vdW-DF2": [0.0, 0.0, 0.0], "optB88-vdW": [0.0, 0.0, 0.0], "spread": [0.0, 0.0, 0.0]}}, "reactions": [{"equation": "RuO₄ → RuO₃* + O*", "vibrations": "from the clean face and estimated", "over_its_transition_state_from_the_bound_molecule": {"log10_rate_constant_per_second": {"r²SCAN+rVV10": ["at once", "at once", "at once"], "rev-vdW-DF2": ["at once", "at once", "at once"], "optB88-vdW": ["at once", "at once", "at once"]}}, "log10_rate_per_site_per_second_if_it_were_the_only_reaction": {"r²SCAN+rVV10": [4.3, 4.3, 4.2], "rev-vdW-DF2": [4.3, 4.3, 4.2], "optB88-vdW": [4.3, 4.3, 4.2], "spread": [0.0, 0.0, 0.0]}}, {"equation": "RuO₄ → its products* (Ru–O parted)", "note": "No barrier was found on the path to its product, so its rate is an upper limit.", "vibrations": "estimated", "log10_chance_that_a_colliding_molecule_reacts_before_it_leaves": {"r²SCAN+rVV10": [0.0, 0.0, 0.0], "rev-vdW-DF2": [0.0, 0.0, 0.0], "optB88-vdW": [0.0, 0.0, 0.0], "spread": [0.0, 0.0, 0.0]}, "log10_rate_per_site_per_second_if_it_were_the_only_reaction": {"r²SCAN+rVV10": [4.3, 4.3, 4.2], "rev-vdW-DF2": [4.3, 4.3, 4.2], "optB88-vdW": [4.3, 4.3, 4.2], "spread": [0.0, 0.0, 0.0]}}]}}, "run_times": ["annealing of the layer with the learned potential PET-MAD and D3(BJ), 2 runs (150 to 175 atoms): 318 to 450 s each on 16 vCPUs (AMD EPYC, Intel Xeon).", "search for the precursor's poses on the layer with the learned potential PET-MAD and D3(BJ), 2 runs (155 to 180 atoms): 749 to 819 s each on 16 vCPUs (AMD EPYC).", "search for the precursor's reaction in the layer with the learned potential PET-MAD and D3(BJ), 2 runs (155 to 180 atoms): 2,118 to 2,553 s each on 16 vCPUs (AMD EPYC, Intel Xeon).", "r²SCAN+rVV10 relaxation of a molecule in the DFT code, with the learned potential PET-MAD choosing the steps (5 atoms): 27 s on 8 vCPUs (AMD EPYC).", "r²SCAN+rVV10 single point of a molecule in the DFT code, with a search for lower electronic states (5 atoms): 35 s on 8 vCPUs (AMD EPYC).", "r²SCAN+rVV10 relaxation, with the learned potential PET-MAD choosing the steps, 9 runs (150 to 180 atoms): 123 to 1,020 s each on 16 vCPUs (AMD EPYC, Intel Xeon).", "anneals by molecular dynamics, and relaxations with a learned potential, and not DFT, 4 runs (155 to 180 atoms): 102 to 178 s each on one shared H100.", "r²SCAN+rVV10 single point, with a search for lower electronic states, 9 runs (150 to 180 atoms): 1,418 to 6,171 s each on 16 vCPUs (AMD EPYC, Intel Xeon).", "r²SCAN+rVV10 relaxation, with the learned potential PET-MAD choosing the steps, 3 runs (155 to 180 atoms): 1,263 to 2,496 s each on 32 vCPUs (AMD EPYC, Intel Xeon).", "r²SCAN+rVV10 single point, with a search for lower electronic states, 3 runs (155 to 180 atoms): 522 to 1,839 s each on 32 vCPUs (AMD EPYC, Intel Xeon).", "r²SCAN+rVV10 search for a saddle in the DFT code, with the learned potential PET-MAD choosing the steps, 4 runs (155 to 180 atoms): 511 to 6,546 s each on 16 vCPUs (AMD EPYC, Intel Xeon).", "rev-vdW-DF2 single point, with a search for lower electronic states, 3 runs (150 to 175 atoms): 602 to 1,640 s each on 16 vCPUs (AMD EPYC, Intel Xeon).", "optB88-vdW single point, with a search for lower electronic states, 3 runs (150 to 175 atoms): 636 to 1,000 s each on 16 vCPUs (AMD EPYC, Intel Xeon).", "rev-vdW-DF2 single point of a molecule in the DFT code, with a search for lower electronic states (5 atoms): 14 s on 8 vCPUs (AMD EPYC).", "optB88-vdW single point of a molecule in the DFT code, with a search for lower electronic states (5 atoms): 13 s on 8 vCPUs (AMD EPYC).", "rev-vdW-DF2 single point, with a search for lower electronic states, 6 runs (155 to 180 atoms): 310 to 1,061 s each on 32 vCPUs (AMD EPYC, Intel Xeon).", "optB88-vdW single point, with a search for lower electronic states, 6 runs (155 to 180 atoms): 342 to 2,769 s each on 32 vCPUs (AMD EPYC, Intel Xeon)."]}